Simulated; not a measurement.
{"formula": "TbCrO4", "space_group": "I4_122", "property": "effective masses", "method": {"name": "r²SCAN+U without spin–orbit coupling or phonons, as the bare bands' conductivity masses, averaged over each edge's carriers at 300 K", "program": "Our DFT code and BoltzTraP2 26.3.1"}, "notes": ["A carrier's mass is the harmonic mean over directions.", "The distance to the next band is the least at one k-point, among the states within 0.1 eV of the edge.", "A density-of-states mass is that of one band with both spins which would hold as many carriers.", "Real 4f levels, which are left out, can lie within the gap, and then take the place of a band edge.", "The moments are held in their order, which a real crystal may have lost at 300 K. Another order, even of nearly the same energy, can halve or double a heavy mass.", "These masses can depend strongly on the U, and with the same U two codes differed by a quarter in one of our tests. Real carriers in such a crystal may hop as small polarons, which are left out.", "Coordinates of k are in the reciprocal axes of the conventional cell.", "The remaining notes are on the crystal's structure and ground state.", "Tb is calculated as trivalent, with its 4f electrons held in the core, so their moment and levels are left out. Its PAW file is pslibrary's, regenerated with an added f projector that was set by agreement with VASP.", "r²SCAN+U can choose the wrong magnetic order, or give one to a crystal that really has none.", "With a U, an order of the d orbitals can distort a crystal far more than it really does."], "caution": "Some of these results are doubtful; see the notes after them.", "values": {"electron_mass_mₑ": 4.1, "electron_masses_by_direction_mₑ": {"in the ab plane": 7.2, "along c": 2.2}, "electron_density_of_states_mass_mₑ": 6.0, "effective_density_of_conduction_states_at_300_K_per_cm3": 3.7e+20, "conduction_bottom_at": "near k = (0.22, 0.22, 0)", "distance_to_the_next_conduction_band_of_its_spin_eV": 0.21, "distance_to_the_conduction_bottom_of_the_other_spin_eV": 0.65, "hole_mass_mₑ": 6.0, "hole_masses_by_direction_mₑ": {"in the ab plane": 11, "along c": 3.1}, "hole_density_of_states_mass_mₑ": 8.9, "effective_density_of_valence_states_at_300_K_per_cm3": 6.7e+20, "valence_top_at": "near k = (0.44, 0.44, 0.44)", "distance_to_the_next_valence_band_of_its_spin_eV": 0.0, "distance_to_the_valence_top_of_the_other_spin_eV": 2.11}, "structure": {"cell": {"a": 7.14, "c": 6.255}, "sites": [["Tb", "4a", 0, 0, 0], ["Cr", "4b", 0, 0, 0.5], ["O", "16g", 0.005, 0.6822, 0.9235]], "relaxed_in": "r²SCAN+U (U = 1 eV on Cr)", "starting_structure": "a measured one from the Crystallography Open Database"}, "ground_state": {"method": "r²SCAN+U", "program": "our DFT code", "energy_above_hull_meV_per_atom": 0, "magnetic_order_without_4f_moments": "ferromagnetic"}, "notes_on_the_results": {"notes": ["HSE06 puts the conduction bottom at Γ, so the electrons' masses may differ from these.", "The gap of these bands, 0.39 eV, is well under HSE06's, 2.01, but HSE06 can overstate the gaps of such compounds, so either may be the nearer.", "The real crystal may be a metal, without these band edges.", "The remaining notes are on the crystal's structure and ground state.", "The crystal's structure is within 0.1 Å of space group I4_1/amd.", "The crystal's relaxation began in space group I4_1/amd with 12 atoms in the primitive cell, and didn't keep that symmetry.", "In our tests on oxides of tetravalent or pentavalent Cr, so narrow a gap in r²SCAN with a U was typically a quarter of HSE06's. So it may be several times too narrow, though the only one that we could set against measurement was too wide."], "on_the_method": {"known_error": "We have no test on magnets or on bands as narrow as its electrons' and holes', whose masses depend strongly on the functional and the U, and whose real carriers often hop as small polarons."}}, "run_times": {"this_property": ["Our DFT code, r²SCAN+U single point with band energies, 5 runs (12 atoms, 256 k-points, spin-polarised): from 10 s (bands at 40 k-points) to 30 s (bands at 320 k-points) on 16 vCPUs (AMD EPYC), summing to 1.8 min.", "Our DFT code, r²SCAN+U single point with band energies (12 atoms, 256 k-points, bands at 1 k-point, spin-polarised): 15 s on 4 vCPUs (AMD EPYC).", "BoltzTraP2, band interpolation and Boltzmann transport (12 atoms, 4 bands, 319 irreducible k-points): 5 s on 4 vCPUs (Intel Xeon).", "Together these used 30 vCPU-minutes."]}}